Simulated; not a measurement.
{"formula": "AgV2(PO4)3", "space_group": "R-3c", "property": "effective masses", "method": {"name": "r²SCAN+U without spin–orbit coupling or phonons, as the bare bands' conductivity masses, averaged over each edge's carriers at 300 K", "program": "The DFT code and BoltzTraP2 26.3.1"}, "notes": ["A carrier's mass is the harmonic mean over directions.", "The distance to the next band is the least at one k-point, among the states within 0.1 eV of the edge.", "The moments are held in their order, which a real crystal may have lost at 300 K. Another order, even of nearly the same energy, can halve or double a heavy mass.", "These masses can depend strongly on the U, and with the same U two codes differed by a quarter in one of our tests. Real carriers in such a crystal may hop as small polarons, which are left out.", "Coordinates of k are in the reciprocal axes of the conventional cell.", "The remaining notes are on the crystal's structure and ground state.", "r²SCAN+U can choose the wrong magnetic order, or give one to a crystal that really has none.", "A U can give moments to a compound with one d electron that really has none, as it does the metal SrVO₃, and VO₂, whose ions really pair."], "caution": "Some of these results are doubtful; see the notes after them.", "structure": {"cell": {"a": 8.458, "c": 21.813}, "sites": [["Ag", "6b", 0, 0, 0], ["V", "12c", 0, 0, 0.146], ["P", "18e", 0.2863, 0, 0.25], ["O", "36f", 0.0281, 0.1914, 0.9099], ["O", "36f", 0.0287, 0.201, 0.1922]], "relaxed_in": "r²SCAN+U (U = 1 eV on V)", "starting_structure": "a guess, made by putting other elements into another crystal's structure, and relaxing or resizing it with learned potentials"}, "values": {"electron_mass_mₑ": 23, "electron_masses_by_direction_mₑ": {"in the ab plane": 20, "along c": 31}, "electron_density_of_states_mass_mₑ": 20, "effective_density_of_conduction_states_at_300_K_per_cm3": 2.2e+21, "conduction_bottom_at": "near k = (0.2, 0.2, 0.4)", "distance_to_the_next_conduction_band_of_its_spin_eV": 0.0, "hole_mass_mₑ": 4.8, "hole_masses_by_direction_mₑ": {"in the ab plane": 9.0, "along c": 2.5}, "hole_density_of_states_mass_mₑ": 7.4, "effective_density_of_valence_states_at_300_K_per_cm3": 5e+20, "valence_top_at": "Γ", "distance_to_the_next_valence_band_of_its_spin_eV": 0.0}, "ground_state": {"method": "r²SCAN+U", "program": "dft", "energy_above_hull_meV_per_atom": 0, "magnetic_order": "antiferromagnetic"}, "notes_on_the_results": {"notes": ["Two bands of one spin meet at the valence top, to within 5 meV.", "The gap of these bands, 1.13 eV, is well under HSE06's, 2.42, but HSE06 can overstate the gaps of such compounds, so either may be the nearer."], "on_the_method": {"known_error": "We have no test on magnets or on bands as narrow as its electrons' and holes', whose masses depend strongly on the functional and the U, and whose real carriers often hop as small polarons."}}, "run_times": {"this_property": ["r²SCAN+U single point with band energies, 6 runs (36 atoms, 108 k-points, spin-polarised): from 22 s (bands at 1 k-point) to 2.9 min (bands at 320 k-points) on 16 vCPUs (AMD EPYC), summing to 10 min.", "BoltzTraP2, band interpolation and Boltzmann transport (36 atoms, 20 bands, 408 irreducible k-points): 9 s on 4 vCPUs (AMD EPYC).", "Together these used 2.8 vCPU-hours."]}}